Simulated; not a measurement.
{"formula": "Rb3Bi2Cl9", "space_group": "P321", "property": "Bader charges", "method": {"name": "r²SCAN+rVV10, with Bader's analysis of the density", "program": "our DFT code", "known_error": "In our tests on over 100 crystals, our DFT code's and VASP's mean charges of an element differed by 0.01 e in the median, and by about 0.3 e at most, in perchlorates, where our DFT code's match a calculation with all the electrons."}, "notes": ["Sites are numbered by element in the order of the structure's list, and are given only where an element's atoms differ by 0.05 e or more.", "A Bader charge is not an oxidation state: in a salt it's usually smaller, and in an alloy it also counts how the atoms share the space.", "Our own script averages the atoms' charges, and gives any maximum of the density on a bond between two like atoms of a non-metal or metalloid to those atoms.", "The values leave out spin–orbit coupling.", "The remaining notes are on the crystal's structure and ground state.", "Without spin–orbit coupling, the gap in r²SCAN+rVV10 of a compound of Pb, Bi or Po can be far wider than the real one, as it is in PbTe and Bi₂Te₃.", "With spin–orbit coupling a gap in r²SCAN+rVV10 is usually too narrow, so it needn't be nearer the real one than the gap without."], "structure": {"cell": {"a": 7.473, "c": 9.313}, "sites": [["Rb", "1a", 0, 0, 0], ["Rb", "2d", "1/3", "2/3", 0.3509], ["Bi", "2d", "1/3", "2/3", 0.8109], ["Cl", "3e", 0.4438, 0, 0], ["Cl", "6g", 0.1366, 0.8042, 0.6614]], "relaxed_in": "r²SCAN+rVV10", "starting_structure": "a calculated one, made by putting other elements into a structure from the Materials Project or the Crystallography Open Database and relaxing it with the learned potential PET-OMat"}, "values": {"mean_charges_e": {"Rb": 0.9, "Bi": 1.72, "Cl": -0.68}, "charges_of_unlike_sites_e": {"Cl1": -0.73, "Cl2": -0.66}, "mean_basin_volumes_Å3": {"Rb": 31.2, "Bi": 19.9, "Cl": 35.2}}, "ground_state": {"method": "r²SCAN+rVV10", "program": "our DFT code", "energy_above_hull_meV_per_atom": 34, "magnetic_order": "none"}, "notes_on_the_results": {"notes": ["The remaining notes are on the crystal's structure and ground state.", "Another structure of this formula, one built by analogy with a form of Rb₃Bi₂Br₉, in space group P2_1/c, lies 20 meV per atom below the crystal."]}, "run_times": {"this_property": ["Our DFT code, r²SCAN+rVV10 single point with Bader charges (14 atoms, 100 k-points): 75 s on 4 vCPUs (Intel Xeon)."]}}